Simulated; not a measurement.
{"title": "Diffusion of Cu through hexagonal MoC, by C vacancies", "series": ["Cu in conducting carbides, on a non-metal's site", "Guests in hexagonal MoC, on the C site"], "method": "Plane-wave PAW DFT in our DFT code, in a neutral periodic cell of the ideal crystal, of fixed size, at 0 K, with no zero-point energy or spin–orbit coupling. The learned potential PET-OMat-S 1.0 proposed starting structures, and gives none of the values. r²SCAN relaxed them with quicker settings: a 2×2×2 k-mesh, a smearing of 0.2 eV, coarser grids, larger cores for a host's late metals, and plane waves that fade out around 390 eV. r²SCAN's energies are single points at those structures, on a 6×6×6 mesh (interpolated from a coarser one) with that cutoff at 450 eV and a search for lower electronic and magnetic states, and are extrapolated from a smearing of 0.1 eV to none. PBEsol, RPBE and optB86b-vdW gave single points on the coarse mesh, with spin only where r²SCAN has moments and with those structures stretched to each one's own lattice, and take r²SCAN's correction for the mesh. HSE06 did likewise at r²SCAN's lattice, for r²SCAN's lowest form and highest saddle alone, though a hybrid on so coarse a mesh is unreliable in a conductor.", "search": "The potential found 15 forms and tried 93 paths between them. r²SCAN then made 17 relaxations, screened the saddles that could matter by single points, and made 7 climbing-image elastic bands, from bent starts. No saddle's vibrations were calculated. The search allows one vacancy, within 5.1 Å of the guest, and at most one host atom on a wrong site, so it leaves out clusters of vacancies. This is diffusion through the perfect lattice, while in a real film grain boundaries are often much faster.", "definitions": "The migration barrier is the highest saddle of the lowest path found on which the guest can travel without end, over the defect's lowest form. The pair has to travel as a whole, so the vacancy must also get round the guest, or leave it and come back. A binding energy is positive where the two attract. The activation energies are the highest saddle over the lone guest on its site, with and without the cost of making the vacancy, and hold at low temperature while few guests are paired. But where a vacancy costs less than the binding energy, most guests on these sites are paired in equilibrium, so the one with equilibrium vacancies counts from the pair, and equals the migration barrier. Clusters aren't allowed for. A guest that prefers another sort of site has to pay that difference too. A removed host atom goes to a reservoir at either of two limits. Each is where the host meets that pure element (body-centred cubic Mo; diamond) or, if that comes first, where the other element's vacancies cost nothing. Each method has its own limits, which are named as in r²SCAN. These are outer bounds, which ignore antisites, the host's other compounds and any that the guest would form. A relaxation volume is by how much the defect would swell the crystal at a fixed shape (which the bulk modulus also assumes), and directions are on the conventional cell's three axes.", "known_errors": "Against measurements, the main method's activation energies with equilibrium vacancies, taken at a pure element's chemical potential or midway between the two and not at these records' narrower limits, were 51% off on average (2.25 eV, and at worst 101% too high, for Mo in MoSi₂) for 10 cases in TiC, ZrC, NbC, NiAl, MoSi₂, TiSi₂, CoSi₂ and TiN, and 9 were too high. That misses our mark for the values. The other functionals erred alike. The cell's size and the search's limits explain a part. The rest, which wasn't tested, is probably that real samples are off stoichiometry, and diffuse by clusters of defects or along boundaries. So diffusion in a real film may be many decades faster. The barrier wasn't checked apart from the other terms. In tests, a final mesh 1.6 times as dense moved 9 barriers by 0.01 eV on average (0.4% of their size, and 0.03 eV at most), and 21 vacancies' formation energies by 0.03 eV on average (1.4% of their size, and 0.13 eV at most). Cells of twice the size moved 14 barriers by 0.09 eV on average (3.0% of their size, and 0.39 eV at most), and 12 vacancies' formation energies by 0.07 eV on average (2.3% of their size, and 0.29 eV at most). VASP in our DFT code's place moved 7 barriers by 0.01 eV on average (0.3% of their size, and 0.02 eV at most), and 4 vacancies' formation energies by 0.01 eV on average (0.3% of their size, and 0.02 eV at most). The search can miss a lower path or form. Of 53 routes that a test searched again, twice as hard and with other potentials, 4 ended with a saddle or a resting form over 0.1 eV lower, and 2 with one that much higher, by up to 23% of the barrier. Binding energies are less sure in proportion. The denser mesh moved 7 of them by 0.03 eV on average (9% of their size, and 0.06 eV at most), and the larger cells moved 10 by 0.04 eV (10%, and 0.14 eV at most).", "host": {"name": "hexagonal MoC", "structure": "WC type", "space_group": "P-6m2 (187)", "r²SCAN lattice constants, Å": [2.912, 2.912, 2.817], "r²SCAN bulk modulus, GPa": 365, "supercell": "128 sites, at least 11.27 Å from their images", "formation energy, eV per atom": {"r²SCAN": -0.21, "PBEsol": -0.23, "RPBE": -0.18, "optB86b-vdW": -0.23}, "r²SCAN mean Bader charges, e": {"Mo": 1.34, "C": -1.34}, "r²SCAN chemical potentials, in eV from the pure elements'": {"Mo-rich": {"Mo": 0.0, "C": -0.43}, "C-rich": {"Mo": -0.43, "C": 0.0}}}, "values": {"migration barrier, eV": {"r²SCAN": 1.99, "PBEsol": 1.84, "RPBE": 1.74, "optB86b-vdW": 1.87, "HSE06": 1.92}, "vacancy's formation energy, eV": {"against pure C": {"r²SCAN": 2.1, "PBEsol": 2.12, "RPBE": 1.87, "optB86b-vdW": 2.12}, "Mo-rich": {"r²SCAN": 1.68, "PBEsol": 1.67, "RPBE": 1.5, "optB86b-vdW": 1.67}, "C-rich": {"r²SCAN": 2.1, "PBEsol": 2.12, "RPBE": 1.87, "optB86b-vdW": 2.12}}, "activation energy with equilibrium vacancies, eV": {"Mo-rich": {"r²SCAN": 3.37, "PBEsol": 3.2, "RPBE": 2.93, "optB86b-vdW": 3.23}, "C-rich": {"r²SCAN": 3.8, "PBEsol": 3.65, "RPBE": 3.3, "optB86b-vdW": 3.68}}, "binding energy of the lowest pair, eV": {"r²SCAN": 0.3, "PBEsol": 0.31, "RPBE": 0.31, "optB86b-vdW": 0.31}, "activation energy at a fixed concentration of vacancies, eV": {"r²SCAN": 1.69, "PBEsol": 1.53, "RPBE": 1.43, "optB86b-vdW": 1.56}, "r²SCAN binding energy of a pair 5.04 Å apart, partly with the quicker settings, eV": 0.03, "the path's highest hop that moves the guest": {"in which": "the guest moves 2.71 Å", "its top over the lowest pair, eV": {"r²SCAN": 0.52, "PBEsol": 0.62, "RPBE": 0.56, "optB86b-vdW": 0.63}}, "directions": "That barrier is for travel within the (0 0 1) plane or any equivalent. A vacancy that goes further than 5.1 Å from the guest wasn't tried, and might open more directions at that barrier.", "migration barrier in all three dimensions (an upper bound), eV": {"r²SCAN": 4.42, "PBEsol": 4.67, "RPBE": 4.29, "optB86b-vdW": 4.6}, "agreement": "r²SCAN, PBEsol, RPBE and optB86b-vdW put the migration barrier from 1.74 to 1.99 eV, a spread of 13% of r²SCAN's value."}, "rates": {"about": "Each is log₁₀ of a rate in s⁻¹, as ν exp(−E/kT) with that functional's energy. ν is 17 THz, the frequency in a sine-shaped well of the limiting hop's r²SCAN height, length and mass. That leaves out the entropy and the number of equivalent hops, which can add two or more decades, and an error of 0.1 eV is 0.75 decades at 400 °C.", "one pair's passages over the highest saddle": {"100 °C": {"r²SCAN": -13.7, "PBEsol": -11.7, "RPBE": -10.2, "optB86b-vdW": -12.0}, "400 °C": {"r²SCAN": -1.7, "PBEsol": -0.6, "RPBE": 0.2, "optB86b-vdW": -0.7}, "800 °C": {"r²SCAN": 3.9, "PBEsol": 4.6, "RPBE": 5.1, "optB86b-vdW": 4.5}}}, "the lowest form, in r²SCAN": {"form": "The guest is on a site of C, 0.1 Å from its centre. Empty site: C (2.8 Å from the guest).", "guest's nearest atoms' distances, Å": {"Mo": [2.31, 2.31, 2.32, 2.32, 2.36, 2.36], "C": [2.81, 2.81, 2.85, 2.86, 2.96, 2.97]}, "guest's Bader charge, e": -0.45, "guest's Bader volume, Å³": 11.2, "guest's moment, μB": 0.0, "relaxation volume, Å³": 8.4, "atoms around the guest (x y z from it, Å)": "Mo -0.08 -1.72 1.53; Mo -0.08 -1.72 -1.53; Mo 1.49 0.97 1.49; Mo 1.49 0.97 -1.49; Mo -1.58 0.95 -1.48; Mo -1.58 0.95 1.48; C -0.06 0.08 -2.81; C -0.06 0.08 2.81; C -1.46 -2.45 0.00; C 2.86 0.09 0.00; C 1.42 2.60 0.00; C -2.97 0.09 0.00; C -1.53 2.59 0.00"}, "the highest saddle, in r²SCAN": {"on a hop in which": "an atom of C moves 1.66 Å", "that atom's nearest atoms' distances, Å": {"C": [1.99], "Mo": [2.04, 2.04, 2.17, 2.17, 2.49, 2.49]}, "guest's nearest atoms' distances, Å": {"Mo": [2.3, 2.3, 2.35, 2.35, 2.37, 2.37], "C": [2.83, 2.83, 2.9, 2.94, 2.99]}, "guest's Bader charge, e": -0.5, "guest's Bader volume, Å³": 11.6, "guest's moment, μB": 0.0, "relaxation volume, Å³": 10.6, "atoms around the guest (x y z from it, Å)": "Mo 0.06 -1.69 -1.56; Mo 0.06 -1.69 1.56; Mo -1.51 1.03 1.48; Mo -1.51 1.03 -1.48; Mo 1.55 1.01 -1.48; Mo 1.55 1.01 1.48; C 0.02 0.16 -2.83; C 0.02 0.16 2.83; C -2.90 0.15 0.00; C 2.94 0.14 0.00; C -0.25 -2.98 0.00; C -1.46 2.66 0.00; C 1.50 2.65 0.00"}, "path": {"about": "Energies here are r²SCAN's with the quicker settings, over form A, which is the lowest with the final ones. These hops can be repeated without end, and each round advances the guest by 2.52 Å along [1 -1 0] on average.", "forms": {"A": {"energy, eV": 0.0, "form": "The guest is on a site of C, 0.1 Å from its centre. Empty site: C (2.8 Å from the guest)."}, "B": {"energy, eV": 1.72, "form": "The guest is on a site of C, 0.28 Å from its centre. Empty or shared sites: C (2.7 Å from the guest), C (2.7 Å from the guest). An atom of C (3.2 Å from the guest) lies off the sites, 1.54 Å from an atom of C."}}, "hops": [{"from": "A", "to": "B", "in which": "an atom of C moves 1.66 Å", "top, eV": 2.04}, {"from": "B", "to": "A", "in which": "an atom of C moves 1.66 Å", "top, eV": 2.04}, {"from": "A", "to": "A", "in which": "an atom of C moves 2.92 Å", "top, eV": 1.65}, {"from": "A", "to": "A", "in which": "the guest moves 2.71 Å", "top, eV": 0.49}]}, "run_times": ["r²SCAN relaxation of the perfect supercell, in our DFT code (128 atoms): 54 s on 16 vCPUs (AMD EPYC).", "r²SCAN single points at the full cutoff, on the fine mesh with a search for lower electronic states, and on the coarse mesh, in our DFT code, 8 runs (127 to 128 atoms): 450 to 1,712 s each on 16 vCPUs (AMD EPYC, Intel Xeon).", "single points in PBEsol, RPBE, optB86b-vdW, in our DFT code, 4 runs (127 to 128 atoms): 96 to 2,030 s each on 8 vCPUs (AMD EPYC).", "relaxations of a reference crystal or molecule in each functional, in our DFT code, 8 runs (1 to 8 atoms): 5 to 15 s each on 8 vCPUs (AMD EPYC).", "a search for forms and paths with the learned potential PET-OMat-S 1.0, which only proposes structures (127 atoms): 1,259 s on 8 vCPUs (AMD EPYC).", "a stretch of the search for the lowest path, which is many r²SCAN relaxations and elastic bands, in our DFT code, 2 runs (127 atoms): 669 to 2,954 s each on 16 vCPUs (AMD EPYC).", "single points in HSE06, in our DFT code (127 atoms): 48 s on one H200.", "a search for single sites' forms with the learned potential PET-OMat-S 1.0, which only proposes structures, 2 runs (127 to 128 atoms): 41 to 516 s each on 4 vCPUs (AMD EPYC, Intel Xeon).", "r²SCAN relaxations of one site, in our DFT code, 2 runs (127 to 128 atoms): 56 to 84 s each on 8 vCPUs (AMD EPYC)."]}